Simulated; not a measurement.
{"kind": "the pinning of a ferroelectric domain wall by a point defect", "material": "AlN", "phase": "wurtzite (P6₃mc), whose non-polar parent has flat hexagonal layers. That phase is assumed, and needn't be the stable one, nor switch in practice", "condition": "on its own relaxed lattice", "wall": "180° wall on (10-10), the zigzag inversion boundary IDB*", "defect": "Sc in place of Al paired with O in place of N, with a charge of +1", "site": "at (0.333, 0.667, 0) and (−0.333, 0.333, 0) of the non-polar parent's cell", "method": "Plane-wave PAW DFT at 0 K, with no applied field and no zero-point energy, in our DFT code, whose builds are named with the runs below. The main method is r²SCAN+rVV10, on whose forces the structures were relaxed. The periodic cell has 432 sites and two walls, and is 24 Å long. Its vectors are held at the clean cell's, midway through a step. The defect repeats every 12.4 Å along the wall, one to 185 Å², and every energy is for that area. A uniform background balances its charge, with no correction. Its images make a charged sheet, whose field can attract a wall that is more polarisable than a domain. One wall was put at 4 places, 2.7 Å apart. At each, the defect began on its own site, wherever the switching had carried that, and its diffusion wasn't searched. Deep in a domain the defect lies 8.1 Å or more from either wall. Each time DFT relaxed it, the learned potential PET-MAD then relaxed 11 shaken copies, and DFT tried the lowest other forms that it found, and those from the wall's other places, if any. A wall's stated distance leaves out any slide or lean of under a fifth of a step. At its lowest place, the host's moves and any empty site count from a clean cell whose wall lies only about there, which can shift them by 0.1 Å or more. A climbing elastic band joins each place to the next. It began on the clean wall's path, and on another too where PET-MAD found a lower one from other orders of the moving rows. The wall was held flat, so that all the rows of atoms in one plane reverse together, and PET-MAD proposed the band's steps. A wall that moves row by row meets lower barriers. The values in r²SCAN, PBEsol, LDA and HSE06 are single points on the main method's structures, stretched to each one's own lattice, which tend to agree better than separate relaxations would. Our DFT code's energies are on a shifted 2×2×1 k-mesh, at a cutoff of 540 eV (510 in HSE06). Its search for lower electronic states was on for each of those points, which were closed shells, without spin.", "numerical_checks": "For 55 cases in AlN, GaN and ZnO, a cell of 1.5 or 2 times the area, with longer columns, changed 54 bindings by 0.012 eV on average (7% of their mean size, and 0.15 eV at most, though some under 0.04 eV rose by half or more), and one by 0.22 eV, or 46% (GaN's N vacancy with a charge of +3, which took another form in the wider cell). But the barrier through the defect, less the clean wall's, fell in 46 of the 47 that have one, on average by about 100% of its mean size, and in nine enough to change its sign. For three defects in PbTiO₃, at 2.25 times the area, those two changes were 27% and 87%. For six at HfO₂'s Pbca wall, at twice the area, they were 7% and 104%, and for a charged vacancy the second changed sign. At another of HfO₂'s (010) walls three bindings fell by 8 to 38%, most for a charged vacancy that had held the wall partway through a step. So barriers, and such bindings, hold only for the cell that is named. Other walls of fluorites, and the niobates, hadn't been compared so. In 16 cases VASP's bindings on the same structures differed by 4% on average. Three times as many shaken copies changed none of 15 defects in AlN, HfO₂ and PbTiO₃ by over 1 meV, but shakes can miss a lower form altogether. Only fluorites can have had such starts, and the method says if they did. ", "series": ["The 180° wall on (10-10), the zigzag inversion boundary IDB*, in AlN, on its own relaxed lattice, with a defect at (0.333, 0.667, 0) and (−0.333, 0.333, 0) of the non-polar parent's cell, in a supercell of 432 sites, changing the defect", "The 180° wall on (10-10), the zigzag inversion boundary IDB*, in AlN, with Sc in place of Al paired with O in place of N, with a charge of +1, at (0.333, 0.667, 0) and (−0.333, 0.333, 0) of the non-polar parent's cell, changing the cell's width"], "lab_check": "No measured barrier or binding energy was found, nor any directly measured wall energy, so those are unchecked. The main method met five of six marks on walls' structure and gap, which were set beforehand. At GaN's (10-10) wall one domain's Ga layers lie 7.5 pm along c from the other's N layers, against a measured 8 ± 1 (7% less), and the wall expands by 4.7 pm, against 0 ± 4, which is the miss (1.7% of the planes' spacing; Labat et al., doi:10.1021/acsnano.5b03857). That plane is lower than (11-20), as is seen. The gap there is unchanged within 0.4%, where luminescence suggests a fall of 0.55% (arXiv:1607.04036). That met its mark only barely, so small changes of a gap shouldn't be trusted. In GaN with 31% Sc, the steps between facing columns are 2% larger for the metals, and 15% smaller for N, than those imaged in a film that its authors modelled at that share (arXiv:2312.08645).", "doubts": ["Some of these results are doubtful; see the notes after them."], "frame": "The wall lies in the xy plane, with the domain A above it and B below, and a step moves it upwards, so that B grows. From the non-polar parent, A's cations are shifted against its anions towards +x, and B's towards −x, and at a 90° wall both towards +z as well. A row is a line of atoms along x.", "meanings": "The binding energy is how far the lowest of the wall's places lies below the defect deep in the domain that it prefers. It's about zero or negative for a defect that repels the wall. The highest climb is the largest rise from any place to a later one as the wall passes, where steps beyond those calculated are taken to have the clean barrier.", "binding_energy_eV": {"r²SCAN+rVV10": 0.228, "r²SCAN": 0.22, "PBEsol": 0.226, "LDA": 0.237, "HSE06": 0.229}, "energy_deep_in_B_less_that_deep_in_A_eV": {"r²SCAN+rVV10": 0.0, "r²SCAN": 0.0, "PBEsol": 0.0, "LDA": 0.0, "HSE06": 0.0}, "clean_wall's_barrier_eV": {"r²SCAN+rVV10": 6.034, "r²SCAN": 6.017, "PBEsol": 5.594, "LDA": 5.791, "HSE06": 5.947}, "highest_climb_to_pass_the_defect_upwards_and_downwards_eV": {"r²SCAN+rVV10": [6.273, 6.263], "r²SCAN": [6.246, 6.237], "PBEsol": [5.828, 5.82], "LDA": [6.034, 6.027], "HSE06": [6.183, 6.177]}, "agreement": "The methods agree on the sign of the defect's binding energy to the wall, and span 7% of the largest value. The methods agree on the sign of the highest climb to pass the defect, in the harder direction, less the clean wall's barrier, and span 5% of the largest value.", "as_the_wall_passes": {"states": ["defect deep in A", "wall 2.7 Å below the pair's middle", "top of band 1", "wall 0.0 Å below the pair's middle", "top of band 2", "wall 2.7 Å above the pair's middle", "top of band 3", "wall 5.4 Å above the pair's middle", "defect deep in B"], "energies_eV": {"r²SCAN+rVV10": [0.0, 0.069, 5.758, -0.228, 5.777, 0.028, 6.045, 0.0, 0.0], "r²SCAN": [0.0, 0.069, 5.741, -0.22, 5.766, 0.027, 6.026, 0.0, 0.0], "PBEsol": [0.0, 0.063, 5.317, -0.227, 5.315, 0.011, 5.602, 0.0, 0.0], "LDA": [0.0, 0.064, 5.512, -0.237, 5.496, 0.014, 5.797, 0.0, 0.0], "HSE06": [0.0, 0.07, 5.649, -0.23, 5.687, 0.019, 5.954, 0.0, 0.0]}}, "in_r²SCAN+rVV10": {"clean_wall_energy_mJ_per_m2": 257, "single_domain": {"lattice_Å": {"a": 3.104, "c": 4.973}, "change_of_polarisation_as_the_wall_passes_by_Berry_phases_µC_per_cm2": 269.7}, "deep_in_A": {"Sc in place of Al": {"distances_to_the_nearest_counter_ions_Å": [2.01, 2.01, 2.05, 2.09, 2.9], "Bader_charge": 1.9}, "O in place of N": {"distances_to_the_nearest_counter_ions_Å": [1.9, 1.9, 1.93, 2.09, 3.21], "Bader_charge": -1.72}, "from_the_first_part_to_the_second_Å": [-0.59, 0.0, -2.01], "furthest_move_of_a_host_atom": "N, by 0.14 Å"}, "deep_in_B": {"Sc in place of Al": {"distances_to_the_nearest_counter_ions_Å": [2.01, 2.01, 2.05, 2.09, 2.9], "Bader_charge": 1.9}, "O in place of N": {"distances_to_the_nearest_counter_ions_Å": [1.91, 1.91, 1.93, 2.09, 3.21], "Bader_charge": -1.72}, "from_the_first_part_to_the_second_Å": [0.59, 0.0, -2.01], "furthest_move_of_a_host_atom": "N, by 0.14 Å"}, "at_the_lowest_of_the_wall's_places": {"Sc in place of Al": {"distances_to_the_nearest_counter_ions_Å": [2.0, 2.0, 2.09, 2.12, 2.71], "Bader_charge": 1.91}, "O in place of N": {"distances_to_the_nearest_counter_ions_Å": [1.88, 1.88, 1.99, 2.09, 3.13], "Bader_charge": -1.72}, "from_the_first_part_to_the_second_Å": [0.19, 0.0, -2.08], "furthest_move_of_a_host_atom": "N, by 0.16 Å"}}, "from_the_last_filled_level_to_the_first_empty_one_on_the_k-mesh_deep_in_A_deep_in_B_and_at_the_lowest_place_eV": {"about": "The charged sheet bends the bands across this cell, which can narrow these by 1 eV or more, and in a squat cell its images can widen them. So they're neither the crystal's gap nor a lone defect's level.", "r²SCAN+rVV10": [4.55, 4.55, 4.17], "HSE06": [5.57, 5.57, 5.19], "with_the_walls_and_no_defect": {"r²SCAN+rVV10": 5.18, "HSE06": 5.93}}, "structure_in_r²SCAN+rVV10": {"about": "The atoms within 3.9 Å of the first-named part of the defect at the lowest of the wall's places, in Å from it.", "atoms": ["Sc 0.000 0.000 0.000", "N -0.407 -1.683 1.004", "N -0.407 1.684 1.004", "O 0.189 0.000 -2.080", "N 2.118 0.000 -0.010", "N -2.709 0.000 0.029", "Al 2.163 0.000 -1.859", "Al -2.283 1.608 0.955", "Al -2.283 -1.608 0.955", "Al 0.229 -3.148 0.068", "Al 0.229 3.148 0.068", "Al 0.234 -1.576 2.761", "Al 0.235 1.576 2.761", "Al 2.706 -1.552 0.905", "Al 2.706 1.552 0.905", "Al -0.451 1.611 -2.796", "Al -0.451 -1.612 -2.796", "Al -2.938 0.000 -1.857", "N 0.130 3.074 -1.826", "N 0.131 -3.075 -1.826", "N -0.361 0.000 3.608", "N 2.127 -1.549 2.704", "N 2.127 1.550 2.704", "N 2.140 -3.111 0.041", "N 2.140 3.111 0.042", "N -2.313 -1.542 -2.707", "N -2.313 1.541 -2.707"]}, "notes_on_the_results": {"doubts": ["Band 1 didn't fully converge, and the largest force at its top is 0.01 eV/Å."]}, "run_times": ["r²SCAN+rVV10 relaxation of the unit cell in our DFT code, with starts or steps proposed by the learned potential PET-MAD, and its Berry phases (4 atoms): 26 s on 8 vCPUs (AMD EPYC).", "r²SCAN+rVV10 relaxations and elastic bands of a clean wall in our DFT code, with starts or steps proposed by the learned potential PET-MAD (36 atoms): 259 s on 8 vCPUs (AMD EPYC).", "r²SCAN+rVV10 single points in our DFT code, with a search for lower electronic states (36 atoms): 39 s on 8 vCPUs (AMD EPYC).", "r²SCAN+rVV10 relaxations and elastic bands of the clean wall in the defect's cell, in our DFT code, with starts or steps proposed by the learned potential PET-MAD (432 atoms): 4,038 s on 32 vCPUs (AMD EPYC).", "r²SCAN+rVV10 relaxations of the defect with the wall at one place, in our DFT code, with starts or steps proposed by the learned potential PET-MAD, 6 runs (432 atoms): 372 to 542 s each on 16 vCPUs (AMD EPYC, AMD EPYC 9R45, Intel Xeon, Intel Xeon 6975P-C).", "r²SCAN+rVV10 relaxations in our DFT code, where the defect's forms at the wall's places differed, from each other's: 10 s on 16 vCPUs (Intel Xeon).", "r²SCAN+rVV10 elastic bands of one step of the wall, in our DFT code, with starts or steps proposed by the learned potential PET-MAD, 3 runs (432 atoms): 5,441 to 16,233 s each on 16 vCPUs (AMD EPYC, Intel Xeon, Intel Xeon 6975P-C).", "r²SCAN+rVV10 single points in our DFT code, with a search for lower electronic states, 2 runs (432 atoms): 626 to 6,097 s each on 16 vCPUs (AMD EPYC, Intel Xeon).", "r²SCAN relaxation of the unit cell in our DFT code, with starts or steps proposed by the learned potential PET-MAD, and its Berry phases (4 atoms): 22 s on 8 vCPUs (AMD EPYC).", "r²SCAN single points in our DFT code, with a search for lower electronic states, 2 runs (432 atoms): 438 to 2,106 s each on 16 vCPUs (AMD EPYC).", "PBEsol relaxation of the unit cell in our DFT code, with starts or steps proposed by the learned potential PET-MAD, and its Berry phases (4 atoms): 20 s on 8 vCPUs (AMD EPYC).", "PBEsol single points in our DFT code, with a search for lower electronic states, 2 runs (432 atoms): 320 to 896 s each on 16 vCPUs (AMD EPYC, Intel Xeon).", "LDA relaxation of the unit cell in our DFT code, with starts or steps proposed by the learned potential PET-MAD, and its Berry phases (4 atoms): 17 s on 8 vCPUs (AMD EPYC).", "LDA single points in our DFT code, with a search for lower electronic states, 2 runs (432 atoms): 318 to 1,551 s each on 16 vCPUs (AMD EPYC, Intel Xeon).", "HSE06 relaxation of the unit cell in our DFT code, with starts or steps proposed by the learned potential PET-MAD (4 atoms): 19 s on 8 vCPUs (AMD EPYC).", "HSE06 single points in our DFT code, with a search for lower electronic states (432 atoms): 184 s on one H200.", "HSE06 single points in our DFT code, with a search for lower electronic states (432 atoms): 347 s on one H100."]}